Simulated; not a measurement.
{"formula": "CdZnSe2", "space_group": "Cm", "property": "point defect", "of": {"defect": "V on Zn's site", "site": ["Zn", "2a", 0.4926, 0, 0.484]}, "method": {"name": "r²SCAN+rVV10 supercell at one k-point, searched from several starting structures in PBEsol, corrected for its size, and set against HSE06's band edges", "program": "VASP 6.6.1, with our DFT code for the band edges and the permittivity, and pydefect 0.10.1 for the correction", "known_error": "Twenty-nine levels of Ti to Cu, nearly all in tetrahedral semiconductors, were 0.2 eV from measured ones on average, but both in gaps of over 3.5 eV were 0.8 too high; formation energies were 0.5 eV off for Schottky and Frenkel pairs, nearly all in halides, and a like calculation of neutral oxygen vacancies was 0.8 eV off."}, "notes": ["Charges from +3 to −1 were calculated, in a supercell of 48 atoms whose images lie 11.0 Å apart. There, at one mean-value k-point, away from Γ, VASP relaxed 27 defect structures with PBEsol, and then, with r²SCAN+rVV10, the best at each charge that the defect held. A relaxation stops, often at its first step in the second functional, once it is predicted to gain under 4 meV more in the first or 8 meV in the second, and that gain is counted. One that runs out of steps may have up to 50 meV left. The size correction (after Kumagai and Oba) uses a static permittivity of 9.7 to 9.8 by axis. Of two sites it is on the one that is lowest at a charge of +3, by 0.05 eV in PBEsol. Its other charges were started only there, and on another site its levels may differ.", "Where V has a partly filled d or f shell, its levels are less sure, since r²SCAN misplaces such a shell.", "The remaining notes are on the crystal's structure and ground state.", "The gap in r²SCAN+rVV10 is typically 20 to 30% too narrow, by our tests."], "caution": "Some of these results are doubtful; see the notes after them.", "structure": {"cell": {"a": 13.726, "b": 4.123, "c": 7.23, "beta": 99.62}, "sites": [["Cd", "2a", 0, 0, 0], ["Cd", "2a", 0.2438, 0, 0.7335], ["Zn", "2a", 0.4926, 0, 0.484], ["Zn", "2a", 0.7485, 0, 0.2447], ["Se", "2a", 0.1949, 0, 0.0709], ["Se", "2a", 0.4381, 0, 0.7878], ["Se", "2a", 0.6731, 0, 0.5285], ["Se", "2a", 0.9295, 0, 0.3179]], "relaxed_in": "r²SCAN+rVV10", "starting_structure": "a calculated one from the Alexandria database"}, "values": {"host_band_gap_eV": 1.85, "stable_charges": [1, 0], "transition_levels": [{"charges": "+1/0", "above_valence_band_eV": 1.29, "below_conduction_band_eV": 0.56}], "formation_energy_with_fermi_level_at_valence_band_top_eV": {"+3": 0.58, "+2": 0.07, "+1": -0.13, "0": 1.16}, "formation_energy_with_fermi_level_in_mid_gap_eV": 0.8, "growth_for_these_energies": {"favours_the_defect": "most", "chemical_potentials_from_elements_at_0_K_eV": {"V": -1.13, "Zn": -0.66}, "in_equilibrium_with": ["the phases into which the crystal would decompose, in its place", "solid CdSe from the Materials Project", "solid VSe from the Materials Project"]}, "unpaired_electrons": {"+1": 2, "0": 3}, "capture_of_a_carrier": {"charge_before": 0, "captures": "hole", "zero_phonon_line_eV": 1.29, "relaxation_energy_eV": 0.37, "mean_phonon_energy_meV": 22, "huang_rhys_factor": 16.8, "classical_barrier_to_nonradiative_capture_eV": 0.56, "emission_peak_if_radiative_eV": 0.92, "emission_width_at_300_K_eV": 0.34}}, "ground_state": {"method": "r²SCAN+rVV10", "program": "our DFT code", "energy_above_hull_meV_per_atom": 10, "magnetic_order": "none"}, "notes_on_the_results": {"notes": ["Aligned by the mean electrostatic potential, HSE06's valence-band top lies 0.29 eV below r²SCAN+rVV10's, and its conduction-band bottom 0.25 eV above r²SCAN+rVV10's, whose gap is 1.30 eV with the supercell's settings. Unless it is said below, a deep level stays put while those edges move, so its depth changes by that edge's shift.", "At a charge of +1, with two unpaired electrons and 91% of the atoms' spin on one V, it has 4 Se at 2.43 to 2.47 Å, where Zn had 4 Se at 2.44 to 2.47 Å. At a charge of 0, with three unpaired electrons and 93% of the atoms' spin on one V, it has 4 Se at 2.52 Å, where Zn had 4 Se at 2.44 to 2.47 Å.", "These energies put the crystal 10 meV per atom above its competing phases of other formulas, which is within the functional's error, so it is taken as level with them, which narrows the chemical potentials' range or fixes them.", "At a charge of 0 the defect can capture a hole from the valence-band top, which frees 1.29 eV. The atoms then move, by 3.6 amu^½ Å in mass-weighted distance, and give 0.37 eV to phonons, so the emission peaks at 0.92 eV. Of that relaxation, 0.10 eV is the correction for the cell's size, mostly for the ions' polarisation beyond it. The motion and its forces are only those within the cell. By the forces that set off that motion, the phonons' mean energy is 22 meV, and so the Huang–Rhys factor is 17. That makes the band 0.21 eV wide at half its height in the cold, and 0.34 eV at 300 K. The two states' parabolas cross 0.56 eV up, which is the classical barrier to capture without light. Any error in HSE06's gap passes into these energies. Stiff modes rule the phonons' mean energy, so the Huang–Rhys factor is a lower bound. This isn't the light of a transition within V's own d or f shells, which wasn't calculated. In our tests in GaN, this method's emission peaks were 0.15 to 0.9 eV too low.", "With the Fermi level at the valence-band top, the formation energy is 4.04 eV at a charge of −1. By these runs that charge is never stable, and in a larger cell the defect may not keep it.", "With the Fermi level less than 0.13 eV above the valence-band top its energy is below zero, so it would form until it had pushed the Fermi level back.", "The size correction reaches 1.6 eV, so the energy at a charge of +3 is less sure. Only the nearest neighbours are listed, so longer bonds may be left out.", "The remaining notes are on the crystal's structure and ground state.", "Another structure of this formula, one built by analogy in space group I-42d, lies 5 meV per atom below the crystal."]}, "run_times": {"this_property": ["Our DFT code, r²SCAN single point, 2 runs (8 atoms): 9 s (48 k-points) and 24 s (200 k-points) on 4 vCPUs (AMD EPYC).", "Our DFT code, r²SCAN single point with band energies, 3 runs (8 atoms): from 8 s (48 k-points, bands at 5 k-points) to 26 s (48 k-points, bands at 108 k-points) on 4 vCPUs (AMD EPYC), summing to 51 s.", "Our DFT code, HSE06 single point (8 atoms, 80 k-points): 1.8 min on 16 vCPUs (AMD EPYC).", "Our DFT code, r²SCAN DFPT Γ-point phonons, permittivity and Born charges with their ground state (8 atoms, 128 k-points, 363-point k-mesh for the density and further k-points of its own for the field's response): 2.2 min on 16 vCPUs (AMD EPYC).", "pydefect, finite-size charge corrections, 28 runs: 2 to 3 s each on 4 vCPUs, summing to 62 s.", "Its runs, timed or not, include those on the perfect crystal, and any on an element, but not those behind its hull of competing phases."]}}